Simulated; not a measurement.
{"formula": "Ca2LaSc", "space_group": "P4mm", "property": "electric field gradients and quadrupole couplings", "method": {"name": "r²SCAN", "program": "dft", "known_error": "In our tests on 74 crystals, none a known magnet or with a U, 83 quadrupole couplings lay typically 10% from the measured ones, but small ones can be far off, and in four salts with nearly degenerate d orbitals Fe's Mössbauer splittings were mostly 1.6 to 3 times too large."}, "notes": ["The gradients are for atoms at rest. Vzz is the tensor's principal value of largest size. A coupling is the size of eQVzz/h, for the isotope's tabulated quadrupole moment Q (Stone, IAEA, INDC(NDS)-0833, 2021). A site's number counts its element's sites in the structure's order.", "The gradients are those of the magnetic state, whose order, uneven filling of the orbitals or slight distortion can give a site a gradient or an asymmetry that the structure's symmetry forbids. Where it makes a site's atoms differ, the largest is given. An NQR line leaves out the hyperfine field of that order, which would split it."], "caution": "Some of these results are doubtful; see the notes after them.", "structure": {"cell": {"a": 3.849, "c": 9.931}, "sites": [["Ca", "1a", 0, 0, 0], ["Ca", "1b", 0.5, 0.5, 0.287], ["La", "1a", 0, 0, 0.5716], ["Sc", "1b", 0.5, 0.5, 0.7745]], "relaxed_in": "r²SCAN", "starting_structure": "a calculated one from the Alexandria database"}, "values": {"sites": {"Ca1": {"Vzz_1e21_V_per_m2": -0.19, "asymmetry": 0.0, "isotope": "43Ca", "quadrupole_coupling_size_MHz": 0.19, "highest_NQR_line_MHz": 0.041}, "Ca2": {"Vzz_1e21_V_per_m2": -0.44, "asymmetry": 0.0, "isotope": "43Ca", "quadrupole_coupling_size_MHz": 0.436, "highest_NQR_line_MHz": 0.093}, "La": {"Vzz_1e21_V_per_m2": -2.94, "asymmetry": 0.0, "isotope": "139La", "quadrupole_coupling_size_MHz": 14.6, "highest_NQR_line_MHz": 3.14}, "Sc": {"Vzz_1e21_V_per_m2": 2.87, "asymmetry": 0.0, "Vzz_axis": "along c", "isotope": "45Sc", "quadrupole_coupling_size_MHz": 15.3, "highest_NQR_line_MHz": 3.28}}}, "ground_state": {"method": "r²SCAN", "program": "dft", "energy_above_hull_meV_per_atom": 94, "magnetic_order": "ferromagnetic", "kind_of_order_is_decided_in_this_method": false}, "notes_on_the_results": {"notes": ["At Ca1, Ca2 and La, a coarser mesh of k-points may change the gradient by up to a quarter, or by 0.04 × 10²¹ V/m² where it is small.", "The remaining notes are on the crystal's structure and ground state.", "The magnetic order is undecided, since the lowest states are too close to rank with confidence. DFT often gives a metal weak moments that the real one lacks, so this one's may not be real."]}, "run_times": {"this_property": ["r²SCAN single point with electric field gradients, 2 runs (4 atoms, spin-polarised): 46 s (2,700 k-points) and 2.1 min (7,056 k-points) on 16 vCPUs (Intel Xeon)."]}}